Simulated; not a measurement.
{"formula": "YCoPd2Ga4", "space_group": "R-3m", "property": "altermagnetism and spin splitting", "method": {"name": "r²SCAN", "program": "dft", "known_error": "Its classing of a given order agreed with a second analysis for all 137 antiferromagnets in our tests, so it is as sure as the calculated order and structure."}, "notes": ["The remaining notes are on the crystal's structure and ground state.", "r²SCAN puts the magnetic metals Cr, Fe and Co too low in energy beside many of their compounds, so one that has been made can seem unstable, most of all where that element is among its competing phases.", "r²SCAN can give a metal moments that are too large, or that the real one lacks, and can choose the wrong order."], "caution": "The crystal's structure or ground state is in some doubt; see the notes after the results.", "structure": {"cell": {"a": 4.206, "c": 25.668}, "sites": [["Y", "3a", 0, 0, 0], ["Co", "3b", 0, 0, 0.5], ["Pd", "6c", 0, 0, 0.2372], ["Ga", "6c", 0, 0, 0.1341], ["Ga", "6c", 0, 0, 0.4013]], "relaxed_in": "r²SCAN", "starting_structure": "a calculated one from the Alexandria database"}, "values": {"is_altermagnet": false, "largest_spin_moment_within_a_sphere_μB": 1.5}, "ground_state": {"method": "r²SCAN", "program": "dft", "energy_above_hull_meV_per_atom": 77, "magnetic_order": "antiferromagnetic"}, "notes_on_the_results": {"notes": ["In the calculated order, spins are opposed in 2/3 of the Co–Co pairs at 4.21 Å. The real crystal's pattern can be another.", "It isn't an altermagnet, since a translation takes one spin's atoms to the other's, which makes the two spins' bands the same at every k-point. None of the orders that were searched is one.", "The remaining notes are on the crystal's structure and ground state.", "In its magnetic order, a distortion strains the crystal by up to 0.5%, which is averaged out in the structure that is given."]}}